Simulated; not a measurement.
{"material": "Zn0.67Mg0.33O with Sc on 12.5% of the cation sites and compensating vacancies on 6.25% of the cation sites, stress-free", "series": ["Zn0.67Mg0.33O with 6 X on cation sites and 3 cation vacancies, in a cell of 48 formula units, stress-free: the element X changes", "Zn0.67Mg0.33O with 2n Sc on cation sites and n cation vacancies, in a cell of 48 formula units, stress-free: the number n changes"], "method": "Plane-wave PAW DFT in our DFT code, with static nuclei, in a neutral periodic cell of 48 formula units, Zn23Mg16Sc6O48. Structures were searched with the learned potential PET-MAD, which also proposed the steps, and relaxed on r²SCAN+rVV10's forces at the k-point (¼, ¼, ¼). Values in r²SCAN, PBEsol and LDA are each relaxed again in that functional, on its own lattice, and HSE06's are single points on the r²SCAN+rVV10 structures. Energies, gaps and charges are taken on four k-points that include Γ, after a search for lower electronic states, which also tries spin in the main method, and in the others if the gap is narrow. A gap is between the last filled and the first empty level there, a defect's included. The smooth cutoff is centred at 570 eV, or 510 eV in HSE06. The cell's size and c/a are free, and it keeps its hexagonal or cubic shape. The cations are in one fixed quasi-random arrangement. Coordinations are Hoppe's effective ones, with their weighted bond lengths. PET-MAD tried each compensating vacancy or guest anion on each site in turn, separately in each stress-free phase. The layered structure is the wurtzite's own cell, relaxed with each column's mean buckling held at zero, so it needn't be a minimum. Rock salt and zinc blende have a quasi-random arrangement of their own. Two cells' levels are lined up by the mean electrostatic potential at their O atoms. There is no vibrational, surface or interface energy.", "known_errors": ["The checks against measurements give mean differences, for r²SCAN+rVV10 unless another method is named. Our marks were set beforehand. A value's is in brackets, and changes between compositions or stresses have to be within 50% of their size, with 80% going the right way.", "The lattice constant a, against AlScN and GaScN films: 0.8% off on 13 values (mark 1%); the changes are 31% off; 9 of 9 go the right way. This met our marks.", "The ratio c/a, against AlScN, AlBN, GaScN and ZnMgO films: 0.9% off on 20 values (mark 1.5%); the changes are 33% off; 12 of 12 go the right way. This met our marks.", "The HSE06 gap, against AlScN, AlBN, AlYN and ZnMgO films: 12% off on 13 values (mark 10%); the changes are 39% off; 7 of 8 go the right way. This missed our marks.", "The dopant's share past which rock salt is lower than wurtzite, against where it first appears in films: 33% off on 4 values (mark 25%). This missed our marks. It's 49% against 35 to 40% in AlScN, 37% against 58% in ZnMgO, and 19% against 30% in AlCrN.", "Other dopants weren't checked, nor the effects of vacancies or strain.", "VASP's r²SCAN+rVV10 differs by 1% on 7 energies (of 339 meV per formula unit on average).", "In undoped crystals, on 33 energies (of 350 meV per formula unit on average), the differences from the RPA are 3% for r²SCAN+rVV10, 5% for r²SCAN, 9% for PBEsol, 6% for LDA and 4% for HSE06.", "A doped cell's stress-free phases are searched twice, the second time harder. So a lower form may remain.", "Another quasi-random arrangement of the dopants changed 36 energies between phases by 5% on average, and 27 meV per formula unit at most."], "energy_over_the_wurtzite_phase_meV_per_formula_unit": {"layered hexagonal (held flat)": {"r²SCAN+rVV10": -15.9, "r²SCAN": -7.4, "PBEsol": -6.2, "LDA": -14.3, "HSE06": -0.6, "methods_agree_on_the_sign": "too close to tell"}, "rock salt": {"r²SCAN+rVV10": -141.0, "r²SCAN": -96.2, "PBEsol": -88.5, "LDA": -122.4, "HSE06": -55.0, "methods_agree_on_the_sign": "yes"}, "zinc blende": {"r²SCAN+rVV10": 17.9, "r²SCAN": 18.4, "PBEsol": 16.0, "LDA": 15.6, "HSE06": 20.9, "methods_agree_on_the_sign": "yes"}}, "lowest_of_these": {"r²SCAN+rVV10": "rock salt", "r²SCAN": "rock salt", "PBEsol": "rock salt", "LDA": "rock salt", "HSE06": "rock salt"}, "changes": {"from": "ZnO with Mg on 33.3% of the cation sites, stress-free", "the layered hexagonal (held flat) phase's energy over the wurtzite phase's, in meV per formula unit": {"r²SCAN+rVV10": -58.1, "r²SCAN": -61.1, "PBEsol": -61.5, "LDA": -64.2, "HSE06": -68.0, "methods_agree_on_the_sign": "yes"}, "the rock salt phase's energy over the wurtzite phase's, in meV per formula unit": {"r²SCAN+rVV10": -156.5, "r²SCAN": -161.2, "PBEsol": -161.4, "LDA": -173.2, "HSE06": -171.6, "methods_agree_on_the_sign": "yes"}, "the zinc blende phase's energy over the wurtzite phase's, in meV per formula unit": {"r²SCAN+rVV10": -10.5, "r²SCAN": -10.4, "PBEsol": -8.6, "LDA": -8.2, "HSE06": -12.7, "methods_agree_on_the_sign": "yes"}, "the wurtzite phase's gap, in eV": {"r²SCAN+rVV10": -0.14, "r²SCAN": -0.14, "PBEsol": -0.09, "LDA": -0.08, "HSE06": -0.32, "methods_agree_on_the_sign": "yes"}, "the wurtzite phase's last filled and first empty levels, in eV": {"HSE06": [0.67, 0.35]}}, "phases": {"wurtzite": {"search": "PET-MAD relaxed 320 starts, of which 95 kept this phase, and r²SCAN+rVV10 refined 9.", "r²SCAN+rVV10": {"a_A": 3.341, "c_A": 4.899, "c_over_a": 1.466, "mean_u": 0.4212, "least_and_most_buckling_of_a_column_A": [-0.13, 0.47], "volume_per_cation_site_A3": 23.68, "by_element": {"Zn": {"coordination": 3.9, "bond_A": 1.971, "bader_charge_e": 1.28}, "Mg": {"coordination": 4.0, "bond_A": 1.975, "bader_charge_e": 1.74}, "Sc": {"coordination": 4.2, "bond_A": 2.017, "bader_charge_e": 2.04}, "O": {"coordination": 3.8, "bond_A": 1.979, "bader_charge_e": -1.45}}}, "r²SCAN": {"a_A": 3.33, "c_A": 5.009}, "PBEsol": {"a_A": 3.329, "c_A": 5.005}, "LDA": {"a_A": 3.303, "c_A": 4.879}, "gap_eV": {"r²SCAN+rVV10": 1.89, "r²SCAN": 1.93, "PBEsol": 1.39, "LDA": 1.51, "HSE06": 3.02}, "lowest_sites_found": [{"what": "cation vacancy", "bonded_sites": ["O", "O", "O", "O"], "nearest_dopant_A": 3.1, "nearest_vacancy_A": 5.7}, {"what": "cation vacancy", "bonded_sites": ["O", "O", "O", "O"], "nearest_dopant_A": 3.1, "nearest_vacancy_A": 3.1}, {"what": "cation vacancy", "bonded_sites": ["O", "O", "O", "O"], "nearest_dopant_A": 3.1, "nearest_vacancy_A": 3.1}]}, "layered hexagonal (held flat)": {"r²SCAN+rVV10": {"a_A": 3.486, "c_A": 4.331, "c_over_a": 1.243, "mean_u": 0.5, "least_and_most_buckling_of_a_column_A": [0.0, 0.0], "volume_per_cation_site_A3": 22.79, "by_element": {"Zn": {"coordination": 4.5, "bond_A": 2.031, "bader_charge_e": 1.3}, "Mg": {"coordination": 4.6, "bond_A": 2.025, "bader_charge_e": 1.74}, "Sc": {"coordination": 4.7, "bond_A": 2.036, "bader_charge_e": 2.03}, "O": {"coordination": 4.4, "bond_A": 2.032, "bader_charge_e": -1.46}}}, "r²SCAN": {"a_A": 3.495, "c_A": 4.344}, "PBEsol": {"a_A": 3.492, "c_A": 4.348}, "LDA": {"a_A": 3.452, "c_A": 4.29}, "gap_eV": {"r²SCAN+rVV10": 1.85, "r²SCAN": 1.89, "PBEsol": 1.35, "LDA": 1.47, "HSE06": 2.96}, "last_filled_and_first_empty_levels'_shifts_from_the_wurtzite_phase_eV": {"HSE06": [0.14, 0.09]}}, "rock salt": {"search": "PET-MAD relaxed 211 starts, of which 211 kept this phase, and r²SCAN+rVV10 refined 10.", "r²SCAN+rVV10": {"a_A": 4.263, "volume_per_cation_site_A3": 19.36, "by_element": {"Zn": {"coordination": 5.5, "bond_A": 2.106, "bader_charge_e": 1.32}, "Mg": {"coordination": 5.9, "bond_A": 2.104, "bader_charge_e": 1.75}, "Sc": {"coordination": 5.8, "bond_A": 2.101, "bader_charge_e": 2.06}, "O": {"coordination": 5.4, "bond_A": 2.107, "bader_charge_e": -1.47}}}, "r²SCAN": {"a_A": 4.274}, "PBEsol": {"a_A": 4.273}, "LDA": {"a_A": 4.221}, "gap_eV": {"r²SCAN+rVV10": 2.79, "r²SCAN": 2.79, "PBEsol": 2.1, "LDA": 2.3, "HSE06": 3.94}, "last_filled_and_first_empty_levels'_shifts_from_the_wurtzite_phase_eV": {"HSE06": [-0.2, 0.72]}, "lowest_sites_found": [{"what": "cation vacancy", "bonded_sites": ["O", "O", "O", "O", "O", "O"], "nearest_dopant_A": 3.0, "nearest_vacancy_A": 3.0}, {"what": "cation vacancy", "bonded_sites": ["O", "O", "O", "O", "O", "O"], "nearest_dopant_A": 3.0, "nearest_vacancy_A": 3.0}, {"what": "cation vacancy", "bonded_sites": ["O", "O", "O", "O", "O", "O"], "nearest_dopant_A": 3.0, "nearest_vacancy_A": 3.0}]}, "zinc blende": {"search": "PET-MAD relaxed 211 starts, of which 211 kept this phase, and r²SCAN+rVV10 refined 2.", "r²SCAN+rVV10": {"a_A": 4.562, "volume_per_cation_site_A3": 23.74, "by_element": {"Zn": {"coordination": 3.9, "bond_A": 1.969, "bader_charge_e": 1.26}, "Mg": {"coordination": 4.0, "bond_A": 1.962, "bader_charge_e": 1.73}, "Sc": {"coordination": 4.1, "bond_A": 1.999, "bader_charge_e": 2.02}, "O": {"coordination": 3.7, "bond_A": 1.97, "bader_charge_e": -1.43}}}, "r²SCAN": {"a_A": 4.575}, "PBEsol": {"a_A": 4.573}, "LDA": {"a_A": 4.517}, "gap_eV": {"r²SCAN+rVV10": 2.07, "r²SCAN": 2.08, "PBEsol": 1.51, "LDA": 1.62, "HSE06": 3.26}, "last_filled_and_first_empty_levels'_shifts_from_the_wurtzite_phase_eV": {"HSE06": [-0.38, -0.14]}, "lowest_sites_found": [{"what": "cation vacancy", "bonded_sites": ["O", "O", "O", "O"], "nearest_dopant_A": 3.2, "nearest_vacancy_A": 3.2}, {"what": "cation vacancy", "bonded_sites": ["O", "O", "O", "O"], "nearest_dopant_A": 3.2, "nearest_vacancy_A": 4.6}, {"what": "cation vacancy", "bonded_sites": ["O", "O", "O", "O"], "nearest_dopant_A": 3.2, "nearest_vacancy_A": 3.2}]}}, "r²SCAN+rVV10_structure_of_the_wurtzite_phase": {"cell_A": [[10.023, 0.0, 0.0], [0.0, 11.573, 0.0], [0.0, 0.0, 9.799]], "fractional_positions": {"Zn": "0.0008 0.0028 0.9932; 0.1706 0.2431 0.0153; 0.9901 0.1642 0.2292; 0.0027 0.0025 0.5145; 0.1624 0.9201 0.2566; 0.0133 0.5032 0.4984; 0.9998 0.6706 0.7718; 0.1672 0.9173 0.7564; 0.3451 0.1635 0.2532; 0.5067 0.2498 0.5032; 0.3483 0.4989 0.0306; 0.4970 0.7565 0.0037; 0.5039 0.9184 0.2529; 0.4984 0.7514 0.5034; 0.4964 0.9173 0.7559; 0.8316 0.2492 0.9978; 0.6601 0.1713 0.2460; 0.6618 0.0010 0.5052; 0.8340 0.2348 0.5024; 0.6630 0.1624 0.7540; 0.8308 0.9263 0.2532; 0.6610 0.6726 0.7481; 0.8336 0.9226 0.7581", "Mg": "0.1691 0.4164 0.2473; 0.9939 0.4876 0.0054; 0.1710 0.7518 0.9960; 0.1701 0.7505 0.5151; 0.3301 0.0012 0.0085; 0.4946 0.2494 0.9891; 0.3336 0.9920 0.4997; 0.3284 0.1599 0.7478; 0.4989 0.4153 0.7119; 0.3353 0.6784 0.2537; 0.3515 0.5015 0.4692; 0.3383 0.6644 0.7581; 0.6660 0.0032 0.0016; 0.8183 0.4158 0.2797; 0.8266 0.7564 0.0099; 0.6592 0.6614 0.2554", "Sc": "0.1674 0.2462 0.4796; 0.1771 0.4155 0.7558; 0.0019 0.6628 0.2317; 0.8254 0.4162 0.7047; 0.6652 0.4980 0.9781; 0.8332 0.7530 0.4986", "O": "0.9984 0.9937 0.2034; 0.1712 0.2484 0.2326; 0.9982 0.1590 0.4433; 0.1734 0.4200 0.4529; 0.0007 0.9813 0.7074; 0.1844 0.2598 0.6821; 0.0009 0.1695 0.0041; 0.1691 0.4141 0.9651; 0.9964 0.4913 0.2086; 0.1666 0.7534 0.1999; 0.0070 0.6681 0.4436; 0.1647 0.9120 0.4588; 0.0083 0.5071 0.7112; 0.1666 0.7436 0.7191; 0.9954 0.6631 0.9835; 0.1677 0.9162 0.9588; 0.3312 0.9950 0.2104; 0.4971 0.2345 0.1860; 0.3375 0.1573 0.4605; 0.5013 0.4094 0.5088; 0.3314 0.9946 0.7012; 0.4953 0.2408 0.7208; 0.3252 0.1628 0.9494; 0.4909 0.4167 0.9420; 0.3174 0.5162 0.2232; 0.5021 0.7527 0.2052; 0.3320 0.6733 0.4559; 0.5008 0.9164 0.4555; 0.3282 0.5067 0.6973; 0.4970 0.7522 0.7072; 0.3352 0.6649 0.9599; 0.4971 0.9215 0.9583; 0.6669 0.9997 0.2019; 0.8259 0.2573 0.2101; 0.6656 0.1612 0.4509; 0.8548 0.4108 0.4820; 0.6648 0.9940 0.7088; 0.8143 0.2505 0.6992; 0.6676 0.1668 0.9559; 0.8391 0.4114 0.9289; 0.7039 0.5159 0.1747; 0.8323 0.7526 0.2174; 0.6673 0.6838 0.4532; 0.8324 0.9209 0.4580; 0.6642 0.5060 0.7497; 0.8364 0.7457 0.7061; 0.6651 0.6766 0.9557; 0.8317 0.9172 0.9594"}}, "run_times": ["one phase's search with PET-MAD, and its r²SCAN+rVV10 relaxations in our DFT code, 6 runs (93 atoms): 440 to 1,753 s each on 8 vCPUs (AMD EPYC 9755, Intel Xeon).", "one route's r²SCAN+rVV10 relaxations and elastic bands in our DFT code, with starts and steps from PET-MAD (93 atoms): 371 s on 8 vCPUs (AMD EPYC 9755).", "r²SCAN+rVV10 single points in our DFT code, with a search for lower electronic states and Bader charges (93 atoms): 529 s on 8 vCPUs (AMD EPYC 9755).", "the phases, bands and saddle relaxed again in r²SCAN, in our DFT code, with steps from PET-MAD (93 atoms): 182 s on 8 vCPUs (AMD EPYC 9755).", "r²SCAN single points in our DFT code, with a search for lower electronic states (93 atoms): 236 s on 8 vCPUs (AMD EPYC 9755).", "the phases, bands and saddle relaxed again in PBEsol, in our DFT code, with steps from PET-MAD (93 atoms): 114 s on 8 vCPUs (AMD EPYC 9755).", "PBEsol single points in our DFT code, with a search for lower electronic states (93 atoms): 63 s on 8 vCPUs (AMD EPYC 9755).", "the phases, bands and saddle relaxed again in LDA, in our DFT code, with steps from PET-MAD (93 atoms): 121 s on 8 vCPUs (AMD EPYC 9755).", "LDA single points in our DFT code, with a search for lower electronic states (93 atoms): 55 s on 8 vCPUs (AMD EPYC 9755).", "HSE06 single points in our DFT code, with a search for lower electronic states (93 atoms): 29 s on one H100."]}